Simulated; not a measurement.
{"formula": "BeSnAsP", "space_group": "I2_12_12_1", "property": "lattice thermal conductivity", "of": {"temperature_K": 600}, "method": {"name": "the phonons' Boltzmann equation with three-phonon, four-phonon and isotope scattering, and wave-like tunnelling between branches, on forces from r²SCAN", "program": "The DFT code, phono3py 4.13 and FourPhonon 1.3, with our own scripts for the force constants", "known_error": "In our test of r²SCAN near 300 K on 44 crystals that are bonded in three dimensions, it lay typically 13% above single crystals' measured values and 50% above polycrystals', and one in ten was off by a factor of 2."}, "notes": ["As and P are ordered here on sites with like surroundings, over which a real sample may mix them at random. The conductivity is the ordered model's. Scattering by disorder is left out, so the disordered alloy's may be several times lower, above all where it mixes unlike masses.", "The conductivity is a mean over directions, for the perfect lattice as it is at 0 K, whether or not that survives to this temperature.", "The force constants were fitted to the forces in 178 randomly displaced supercells, with Born charges found by perturbation theory with r²SCAN.", "The strongest bonds set the cubic forces' share, which says little of a loosely held atom.", "The carriers' medians are weighted by the heat that each mode carries, and that of the free path needn't be the product of the other two. These medians follow whichever modes still carry the heat, so more scattering can raise them.", "Branches are counted from the lowest at each wavevector.", "The phonons' mesh has 1,210 wavevectors, and a listed mode's share of the heat is that of all its equivalent wavevectors together. The modes nearest Γ also stand for the longer waves that the mesh misses, so their shares, and those of the lowest frequencies, depend on the mesh.", "Tunnelling between branches is in the conductivity, and is left out of the shares of the heat and of the medians.", "The grains' walls are taken to scatter every phonon. The values by axis within one grain have the bulk crystal's tunnelling.", "Wavevectors q are in the reciprocal axes of the conventional cell.", "The values leave out spin–orbit coupling."], "values": {"conductivity_W_per_m_K": 11, "conductivity_by_axis_W_per_m_K": {"a": 11, "b": 11, "c": 10}, "isotopically_pure_conductivity_W_per_m_K": 11, "conductivity_in_100_nm_grains_W_per_m_K": 4.7, "conductivity_by_axis_within_one_100_nm_grain_W_per_m_K": {"a": 4.8, "b": 5.1, "c": 4.1}, "frequency_below_which_heat_is_carried_in_100_nm_grains_cm-1": {"50%": 66, "90%": 135}, "percent_of_heat_by_the_lowest_three_branches_in_100_nm_grains": 75, "lattice_thermal_diffusivity_mm2_per_s": 5.8, "isochoric_heat_capacity_MJ_per_m3_K": 1.88, "heat_carriers": {"median_free_path_nm": 140, "median_speed_km_per_s": 2.7, "median_lifetime_ps": 48, "percent_of_heat_capacity_that_carries_half_the_heat": 0.68}, "frequency_below_which_heat_is_carried_cm-1": {"50%": 52, "90%": 93}, "percent_of_heat_by_frequency_cm-1": {"0 to 40": 34, "40 to 60": 31, "60 to 80": 20, "80 to 100": 6, "100 to 120": 4, "over 120": 5}, "percent_of_heat_by_branch": {"1": 38, "2": 22, "3": 29, "4": 2, "5": 2, "6": 2, "7 to 24": 5}, "modes_that_carry_the_most_heat": [{"branch": 1, "at": "q = (1/11, 1/11, 0)", "equivalent_wavevectors": 4, "frequency_cm-1": 21, "speed_km_per_s": 2.6, "lifetime_ps": 460, "percent_of_heat": 3.8}, {"branch": 1, "at": "q = (1/11, 0, 1/5)", "equivalent_wavevectors": 4, "frequency_cm-1": 22, "speed_km_per_s": 2.7, "lifetime_ps": 410, "percent_of_heat": 3.6}, {"branch": 3, "at": "q = (1/11, 0, 0)", "equivalent_wavevectors": 2, "frequency_cm-1": 28, "speed_km_per_s": 5.0, "lifetime_ps": 190, "percent_of_heat": 3.3}, {"branch": 3, "at": "q = (0, 1/11, 0)", "equivalent_wavevectors": 2, "frequency_cm-1": 28, "speed_km_per_s": 5.0, "lifetime_ps": 190, "percent_of_heat": 3.2}, {"branch": 1, "at": "q = (0, 1/11, 1/5)", "equivalent_wavevectors": 4, "frequency_cm-1": 22, "speed_km_per_s": 2.7, "lifetime_ps": 350, "percent_of_heat": 3.1}, {"branch": 3, "at": "q = (0, 0, 1/5)", "equivalent_wavevectors": 2, "frequency_cm-1": 31, "speed_km_per_s": 5.0, "lifetime_ps": 160, "percent_of_heat": 3.0}, {"branch": 3, "at": "q = (1/11, 1/11, 0)", "equivalent_wavevectors": 4, "frequency_cm-1": 43, "speed_km_per_s": 5.2, "lifetime_ps": 84, "percent_of_heat": 2.6}, {"branch": 3, "at": "q = (1/11, 1/11, 1/5)", "equivalent_wavevectors": 8, "frequency_cm-1": 56, "speed_km_per_s": 5.1, "lifetime_ps": 33, "percent_of_heat": 1.9}], "heat_capacity_weighted_anharmonic_linewidth_percent_of_frequency": 1.0, "cubic_forces_at_classical_thermal_displacements_percent_of_harmonic": 22, "four_phonon_percent_of_heat_carrying_phonons_scattering": 12, "tunnelling_percent_of_conductivity": 1}, "structure": {"cell": {"a": 5.509, "b": 5.508, "c": 11.087}, "sites": [["Be", "4c", 0, 0.25, 0.1321], ["Sn", "4c", 0, 0.25, 0.6268], ["As", "4b", 0.25, 0.443, 0], ["P", "4a", 0.2026, 0, 0.25]], "relaxed_in": "r²SCAN", "starting_structure": "a calculated one from the Open Quantum Materials Database"}, "ground_state": {"method": "r²SCAN", "program": "dft", "energy_above_hull_meV_per_atom": 8, "magnetic_order": "none"}, "notes_on_the_results": {"notes": ["The conductivity would be 15% higher without four-phonon scattering, and 1% lower in the relaxation-time approximation.", "Our own correction for the longest sound waves, which phono3py's mesh samples poorly, gives 13% of the conductivity.", "By the fitted force constants, the lowest optical mode at Γ is 93 cm⁻¹, with 69% of its kinetic energy on Sn and 21% on As; and the lowest mode of the waves that double the cell, at q = (1/2, 1/2, 0), is 65 cm⁻¹, with 61% of its kinetic energy on Sn and 35% on As.", "A separate calculation of its harmonic spectrum, by frozen waves, found no imaginary mode at its own wavevectors.", "The remaining notes are on the crystal's structure and ground state.", "At its size, the gap in r²SCAN is typically 20 to 40% too narrow, by our tests, and can be under half the real one."]}, "run_times": {"this_property": ["Drawing of randomly displaced supercells: 1 s on 4 vCPUs (AMD EPYC).", "r²SCAN single point, 72 runs: from 7 s (40 atoms, 9 k-points) to 25 s (32 atoms, 18 k-points) on 16 vCPUs, summing to 13 min.", "r²SCAN single point, 110 runs: from 12 s (24 atoms, 9 k-points) to 30 s (32 atoms, 12 k-points) on 4 vCPUs (AMD EPYC), summing to 40 min.", "r²SCAN DFPT permittivity and Born charges with their ground state (8 atoms, 128 k-points, 432-point k-mesh for the density and further k-points of its own for the field's response): 2.7 min on 16 vCPUs (AMD EPYC).", "phono3py and FourPhonon, phonon Boltzmann transport with three-phonon scattering and randomly sampled four-phonon processes, after a fit of force constants to given forces (8 atoms, 1,210 three-phonon q-points): 5.8 min on 16 vCPUs (AMD EPYC).", "Together these used 8.5 vCPU-hours."]}}